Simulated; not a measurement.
{"formula": "La3Ag2Au9", "space_group": "Immm", "property": "plasma frequency and Fermi velocity", "method": {"name": "r²SCAN", "program": "The DFT code and BoltzTraP2 26.3.1", "known_error": "In our tests on 28 metals, its plasma frequencies missed the measured ones by 13% in the median and were mostly too high, most of all in the magnets Fe and FeSn, at 1.7 and 2.6 times the measured."}, "notes": ["BoltzTraP2 interpolated the bands from 2022 irreducible k-points. The sums over the Fermi surface are at 300 K, without spin–orbit coupling. The plasma frequency is Drude's, unscreened. All electrons are taken to have one mean free path λ, which isn't calculated. Correlations that make electrons heavier are left out."], "values": {"plasma_frequency_eV": 3.69, "rms_fermi_velocity_1e5_m_per_s": 5.3, "resistivity_times_mean_free_path_1e-16_ohm_m2": 20.4, "lowest_plasma_frequency_eV": 2.92, "highest_plasma_frequency_eV": 4.58, "resistivity_times_mean_free_path_along_best_axis_1e-16_ohm_m2": 14.0, "resistivity_times_mean_free_path_along_worst_axis_1e-16_ohm_m2": 31.4}, "structure": {"cell": {"a": 4.603, "b": 9.717, "c": 13.779}, "sites": [["La", "2a", 0, 0, 0], ["La", "4i", 0, 0, 0.2936], ["Ag", "4h", 0, 0.1818, 0.5], ["Au", "2d", 0.5, 0, 0.5], ["Au", "8l", 0, 0.2881, 0.1313], ["Au", "8l", 0, 0.361, 0.3395]], "relaxed_in": "r²SCAN", "starting_structure": "a calculated one from the Alexandria database"}, "ground_state": {"method": "r²SCAN", "program": "dft", "energy_above_hull_meV_per_atom": 45, "magnetic_order": "none"}, "notes_on_the_results": {"notes": ["The plasma frequency is 4.58 eV along a, 3.36 along b and 2.92 along c, with a root mean square of 3.69. On their own k-mesh, these sums have 0.41 states per eV and atom at the Fermi level.", "The resistivity times λ is 14.0 × 10⁻¹⁶ Ω m² along a, 22.9 along b and 31.4 along c, with a harmonic mean of 20.4."]}, "run_times": {"this_property": ["r²SCAN single point with band energies, 12 runs (14 atoms, 135 k-points): from 22 s (bands at 54 k-points) to 97 s (bands at 320 k-points) on 16 vCPUs (Intel Xeon), summing to 14 min.", "BoltzTraP2, band interpolation and Boltzmann transport, 5 runs (14 atoms): from 3 s (8 bands, 54 irreducible k-points) to 22 s (9 bands, 2,022 irreducible k-points) on 4 vCPUs (AMD EPYC), summing to 39 s.", "Together these used 3.8 vCPU-hours."]}}